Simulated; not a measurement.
{"conductor": "TaP (TaAs type)", "space_group": "I4_1md (109)", "shape": "a free-standing wire along [110]", "atoms_in_the_bare_cut's_repeat": "Ta10P10", "nominal_diameter_nm_at_r²SCAN's_lattice": 0.92, "series": ["The wires of TaP (TaAs type) along [110]"], "about": "The ballistic conductance counts the channels that are open along the current, with the atoms at rest. It's the most that this perfect periodic structure could pass, with ideal contacts, and isn't a resistivity: a real line conducts far less once it's longer than a mean free path, and roughness can scatter its surface's states most.", "method": "Plane-wave PAW DFT in VASP, in r²SCAN, PBEsol, RPBE and PBEsol+SOC, at 450 eV, with the datasets P and Ta_pv, about 11 Å of vacuum and no dipole correction. The structure is r²SCAN's, and in PBEsol and RPBE it's scaled evenly to that method's own bulk volume, without being relaxed again. PBEsol+SOC adds spin–orbit coupling to PBEsol's converged potential, without further self-consistency. The self-consistent run, which gives the work function, has a Gaussian smearing of 0.06 eV, and k-points that span 60 Å or more. In its fixed potential we took the bands and their slopes at 49 k-points in r²SCAN, on a mesh that is 3 times as fine near the Fermi level. Our own script then continued each level linearly across its cell of that mesh, found the chemical potential at 300 K, and averaged the number of open channels over the electrons' energies. The bulk's values are calculated likewise, along the same direction, with our tests' finer mesh and shorter step, which may still leave them a few per cent too high. The nominal diameter and cross-section are those of a cylinder that holds the conductor's atoms at the bulk's mean volume for an atom. The excess energy is at 0 K, over as much of the bulk crystal as its atoms make. 1 fΩ m² is 10⁻¹⁵ Ω m², and one quantum is 77.5 µS.", "structure_found_by": "Of the round cuts of about this diameter through the crystal, we took the one that breaks the fewest bonds for its girth and keeps near the formula, by a count of bonds and not by DFT. It keeps r²SCAN's bulk lattice along its axis, in the shortest repeat. PBEsol relaxed all its atoms, both as cut and from a shaken start with no symmetry. The shaken one ended no lower, to within 7 meV, so r²SCAN then relaxed the other. Longer repeats and other packings weren't searched, so it needn't be the lowest form, and a real wire might reconstruct or break up. r²SCAN's relaxation has 0.1 eV of smearing, and k-points that span 40 Å or more. With those it also tried a start with parallel moments and one with mixed signs. No moment of 0.1 μB stayed that lowers the cell by 3 meV, so the final runs start with no spin. r²SCAN was also searched again with its final run's settings, from parallel and mixed moments, and the lowest settled state is taken if it's over 3 meV lower, in that method alone and with no further relaxation.", "tests": "Our sums gave free electrons' exact conductance within 1% in one, two and three dimensions, but they can miscount at a node or a small gap, usually upwards, unless the mesh there is very fine. Several metals' bulk conductances are within about 1% of those that a second code, our DFT code, gave by another method, and CoSi's and CuAl2's within 3%. A finer mesh moved most tested bulks' by at most about 1%. In six wires, of Cu, Ru, Mo, NiAl, CoSi and NbAs, a cutoff of 600 eV, 5 Å more vacuum or denser k-points in the self-consistent run moved r²SCAN's conductance by at most 1.3%, its excess energy by 0.2% and its work function by 0.09 eV (2%). Two other settings matter more. ", "lab_check": "The conductance hasn't been checked against measurements. The work functions missed our check, on 24 clean faces of ten elements, in films of 1.5 nm or more, against Derry, Kern and Worth's recommended values (as arXiv:1902.07811 quotes them). On average r²SCAN's were 0.28 eV (5.9%) off, PBEsol's 0.20 eV (4.2%) and RPBE's 0.41 eV (8.7%), mostly too low, where our mark was 5%. Their changes between faces were 38 to 43% off, against a mark of 35%, though about 89% had the right sign.", "results": {"r²SCAN": {"ballistic_conductance_along": {"[110]": {"in_quanta_of_2e2_over_h": 3.18, "per_area_of_the_cross_section_per_fOhm_m2": 0.368, "the_bulk's_per_fOhm_m2": 0.0516, "over_the_bulk's": 7.14, "quanta_with_the_chemical_potential_shifted_by_eV": {"-0.2": 4.44, "-0.1": 3.8, "+0.1": 3.78, "+0.2": 3.27}, "conductivity_over_the_bulk's_if_all_states_had_one_lifetime": 5.97}}, "density_of_states_at_the_chemical_potential_per_eV_and_atom_of_the_conductor": 0.312, "the_bulk's_density_of_states": 0.0328, "work_function_eV": 4.27, "excess_energy_eV_per_atom": 1.027, "excess_energy_per_nominal_surface_J_m2": 2.41}, "PBEsol": {"lengths_scaled_by": 0.994, "ballistic_conductance_along": {"[110]": {"in_quanta_of_2e2_over_h": 3.14, "per_area_of_the_cross_section_per_fOhm_m2": 0.368, "the_bulk's_per_fOhm_m2": 0.0516, "over_the_bulk's": 7.13, "quanta_with_the_chemical_potential_shifted_by_eV": {"-0.2": 4.67, "-0.1": 4.14, "+0.1": 3.81, "+0.2": 3.35}, "conductivity_over_the_bulk's_if_all_states_had_one_lifetime": 4.74}}, "density_of_states_at_the_chemical_potential_per_eV_and_atom_of_the_conductor": 0.498, "the_bulk's_density_of_states": 0.0335, "work_function_eV": 4.36, "excess_energy_eV_per_atom": 1.105, "excess_energy_per_nominal_surface_J_m2": 2.63}, "RPBE": {"lengths_scaled_by": 1.0073, "ballistic_conductance_along": {"[110]": {"in_quanta_of_2e2_over_h": 3.26, "per_area_of_the_cross_section_per_fOhm_m2": 0.372, "the_bulk's_per_fOhm_m2": 0.0509, "over_the_bulk's": 7.3, "quanta_with_the_chemical_potential_shifted_by_eV": {"-0.2": 4.48, "-0.1": 4.0, "+0.1": 4.03, "+0.2": 3.17}, "conductivity_over_the_bulk's_if_all_states_had_one_lifetime": 5.56}}, "density_of_states_at_the_chemical_potential_per_eV_and_atom_of_the_conductor": 0.463, "the_bulk's_density_of_states": 0.036, "work_function_eV": 4.16, "excess_energy_eV_per_atom": 0.902, "excess_energy_per_nominal_surface_J_m2": 2.09}, "PBEsol+SOC": {"lengths_scaled_by": 0.994, "ballistic_conductance_along": {"[110]": {"in_quanta_of_2e2_over_h": 3.14, "per_area_of_the_cross_section_per_fOhm_m2": 0.368, "the_bulk's_per_fOhm_m2": 0.0356, "over_the_bulk's": 10.3, "quanta_with_the_chemical_potential_shifted_by_eV": {"-0.2": 4.21, "-0.1": 4.03, "+0.1": 3.72, "+0.2": 3.4}, "conductivity_over_the_bulk's_if_all_states_had_one_lifetime": 7.43}}, "density_of_states_at_the_chemical_potential_per_eV_and_atom_of_the_conductor": 0.568, "the_bulk's_density_of_states": 0.0335}}, "agreement_on_the_conductance_per_area": {"[110]": {"range_across_methods_as_percent_of_their_mean": 1, "it_is": "above the bulk's in every method"}}, "inside_the_wire": {"about": "In r²SCAN. The shares of the conductance along [110] weigh each state by its projections on the atoms' spheres, which favour d orbitals.", "a_bond_joins_atoms_of_the_ideal_cut_within_A": 3.03, "percent_of_the_bulk's_bonds_lost": 23, "mean_change_in_a_bond's_length_percent": 0.3, "widest_distance_across_between_nuclei_A": 7.8, "percent_of_atoms_that_lost_a_bond": 70, "percent_of_the_conductance_on_those": 76}, "structure_in_r²SCAN": {"repeat_A": [[4.702, 0.0, 0.0]], "currents'_directions": {"[110]": [1.0, 0.0, 0.0]}, "atoms_A": [["P", 1.123, 3.645, 7.749], ["Ta", 3.439, 3.593, 8.715], ["P", 3.579, 5.905, 7.749], ["Ta", 1.263, 5.957, 8.715], ["Ta", 0.0, 4.775, 5.843], ["Ta", 2.408, 2.555, 5.887], ["P", 0.0, 4.775, 10.709], ["P", 2.351, 4.775, 4.877], ["P", 3.217, 1.16, 7.878], ["Ta", 0.841, 1.478, 8.806], ["Ta", 2.294, 6.995, 5.887], ["P", 2.5, 2.149, 11.035], ["P", 0.079, 2.14, 5.236], ["Ta", 2.351, 4.775, 11.123], ["P", 1.485, 8.39, 7.878], ["P", 2.202, 7.401, 11.035], ["P", -0.079, 7.41, 5.236], ["Ta", 3.861, 8.072, 8.806], ["Ta", 0.165, 2.428, 11.123], ["Ta", -0.165, 7.122, 11.123]]}, "run_times": ["r²SCAN relaxation of a bulk crystal, in VASP, 2 runs (4 atoms): 54 to 181 s each on 16 vCPUs (AMD EPYC, Intel Xeon).", "r²SCAN bands of a bulk crystal, in VASP (4 atoms): 4,726 s on 32 vCPUs (Intel Xeon).", "PBEsol relaxation of a bulk crystal, in VASP, 2 runs (4 atoms): 17 to 97 s each on 16 vCPUs (AMD EPYC).", "PBEsol bands of a bulk crystal, in VASP (4 atoms): 1,688 s on 32 vCPUs (Intel Xeon).", "RPBE relaxation of a bulk crystal, in VASP, 2 runs (4 atoms): 16 to 93 s each on 16 vCPUs (AMD EPYC, Intel Xeon).", "RPBE bands of a bulk crystal, in VASP (4 atoms): 1,651 s on 32 vCPUs (Intel Xeon).", "PBEsol bands with spin–orbit coupling of a bulk crystal, in VASP (4 atoms): 15,539 s on 32 vCPUs (Intel Xeon).", "PBEsol relaxation of a wire, in VASP, 2 runs (20 atoms): 524 to 716 s each on 32 vCPUs (Intel Xeon).", "r²SCAN relaxation of a wire, in VASP (20 atoms): 584 s on 32 vCPUs (AMD EPYC).", "r²SCAN single point of a wire, in VASP, 4 runs (20 atoms): 295 to 1,289 s each on 32 vCPUs (AMD EPYC, Intel Xeon).", "r²SCAN bands of a wire, in VASP (20 atoms): 1,103 s on 32 vCPUs (AMD EPYC).", "r²SCAN single point of a bulk crystal, in VASP (4 atoms): 210 s on 16 vCPUs (Intel Xeon).", "PBEsol bands of a wire, in VASP (20 atoms): 505 s on 32 vCPUs (Intel Xeon).", "PBEsol single point of a bulk crystal, in VASP (4 atoms): 154 s on 16 vCPUs (Intel Xeon).", "RPBE bands of a wire, in VASP (20 atoms): 688 s on 32 vCPUs (AMD EPYC).", "RPBE single point of a bulk crystal, in VASP (4 atoms): 152 s on 16 vCPUs (AMD EPYC).", "PBEsol bands with spin–orbit coupling of a wire, in VASP (20 atoms): 2,385 s on 32 vCPUs (AMD EPYC)."]}